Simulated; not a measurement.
{"series": "A free film of a compound in the phase monoclinic (P2₁/c) with (011) faces, 8 layers of cations thick, at its crystal's own lattice, with 3 × (H2O taken up) on each face of the cell", "what_changes": "the compound", "about": "These values are gathered from the members' own records, and the series may have further members that aren't given here. A pair of members is compared in the methods that have both. The methods disagree on it if two put it in opposite orders, each by more than any stated margin, and it's otherwise too close to tell if one is within that margin. Signs are counted likewise. A percentage is null where the mean size is within the margin. Agreement between methods doesn't show that they're right.", "quantities": [{"quantity": "the mean surface energy of its two faces, against free H2O at 0 K, in J/m²", "methods_and_checks": ["Single points, in VASP unless another code is named, on r²SCAN+rVV10 structures that the learned potential PET-MAD searched, at 0 K with static nuclei. One-shot HSE06 is HSE06's energy and levels on r²SCAN+rVV10's orbitals, without self-consistency. r²SCAN+rVV10's adsorption energies of water, with no vibrations, against 10 heats measured on oxides' powders: 39% off on average (our mark is 25%), and 10 are too large in size; the changes between them are 59% off (mark 50%), and 26 of 33 go the right way. This missed our marks. r²SCAN+rVV10's adsorption energies of water and ammonia, with no vibrations, against 6 from thermal desorption off single faces of TiO2 and MgO: 24% off on average (our mark is 25%), and 5 are too large in size; the changes between them are 40% off (mark 50%), and 6 of 6 go the right way. This met our marks. r²SCAN+rVV10's surface energies with water, against 7 measured on powders: 62% off on average (our mark is 25%), and 0 are too large in size; the changes between them are 92% off (mark 50%), and 13 of 17 go the right way. This missed our marks. A search with twice the effort, from another seed, found a lower form, by over 0.02 J/m², in 3 of 34 films with an ending or moved ions that keep their phase. The largest gain was 0.09 J/m², or 8% of their mean surface energy. The records give the forms so found, but a film with no such start may have missed as much."], "members": [{"member": "HfO2", "r²SCAN+rVV10": -0.183, "r²SCAN": -0.234, "PBEsol": -0.263, "LDA": -0.547, "one-shot HSE06": -0.135}, {"member": "ZrO2", "r²SCAN+rVV10": -0.191, "r²SCAN": -0.235, "PBEsol": -0.255, "LDA": -0.529, "one-shot HSE06": -0.137}, {"member": "Hf0.5Zr0.5O2", "r²SCAN+rVV10": -0.188, "r²SCAN": -0.235, "PBEsol": -0.259, "LDA": -0.538, "one-shot HSE06": -0.137}], "agreement": {"margin": 0.02, "all methods": {"on_each_member's_sign": {"agree": 3, "disagree": 0}, "on_each_pair's_order": {"agree": 0, "disagree": 0, "too_close_to_tell": 3}}, "r²SCAN against r²SCAN+rVV10": {"on_each_member's_sign": {"agree": 3, "disagree": 0}, "on_each_pair's_order": {"agree": 0, "disagree": 0, "too_close_to_tell": 3}, "mean_difference": -0.0473, "mean_absolute_difference_as_percent_of_the_mean_size": 25.3, "mean_absolute_difference_in_changes_between_members_as_percent_of_their_mean_size": null}, "PBEsol against r²SCAN+rVV10": {"on_each_member's_sign": {"agree": 3, "disagree": 0}, "on_each_pair's_order": {"agree": 0, "disagree": 0, "too_close_to_tell": 3}, "mean_difference": -0.0717, "mean_absolute_difference_as_percent_of_the_mean_size": 38.3, "mean_absolute_difference_in_changes_between_members_as_percent_of_their_mean_size": null}, "LDA against r²SCAN+rVV10": {"on_each_member's_sign": {"agree": 3, "disagree": 0}, "on_each_pair's_order": {"agree": 0, "disagree": 0, "too_close_to_tell": 3}, "mean_difference": -0.351, "mean_absolute_difference_as_percent_of_the_mean_size": 187.2, "mean_absolute_difference_in_changes_between_members_as_percent_of_their_mean_size": null}, "one-shot HSE06 against r²SCAN+rVV10": {"on_each_member's_sign": {"agree": 3, "disagree": 0}, "on_each_pair's_order": {"agree": 0, "disagree": 0, "too_close_to_tell": 3}, "mean_difference": 0.051, "mean_absolute_difference_as_percent_of_the_mean_size": 27.2, "mean_absolute_difference_in_changes_between_members_as_percent_of_their_mean_size": null}}}, {"quantity": "the film's energy over the compound's usual crystal, against free H2O at 0 K, in meV per cation", "methods_and_checks": ["Single points, in VASP unless another code is named, on r²SCAN+rVV10 structures that the learned potential PET-MAD searched, at 0 K with static nuclei. One-shot HSE06 is HSE06's energy and levels on r²SCAN+rVV10's orbitals, without self-consistency. r²SCAN+rVV10's adsorption energies of water, with no vibrations, against 10 heats measured on oxides' powders: 39% off on average (our mark is 25%), and 10 are too large in size; the changes between them are 59% off (mark 50%), and 26 of 33 go the right way. This missed our marks. r²SCAN+rVV10's adsorption energies of water and ammonia, with no vibrations, against 6 from thermal desorption off single faces of TiO2 and MgO: 24% off on average (our mark is 25%), and 5 are too large in size; the changes between them are 40% off (mark 50%), and 6 of 6 go the right way. This met our marks. r²SCAN+rVV10's surface energies with water, against 7 measured on powders: 62% off on average (our mark is 25%), and 0 are too large in size; the changes between them are 92% off (mark 50%), and 13 of 17 go the right way. This missed our marks. A search with twice the effort, from another seed, found a lower form, by over 0.02 J/m², in 3 of 34 films with an ending or moved ions that keep their phase. The largest gain was 0.09 J/m², or 8% of their mean surface energy. The records give the forms so found, but a film with no such start may have missed as much."], "members": [{"member": "HfO2", "r²SCAN+rVV10": -53.2, "r²SCAN": -68.1, "PBEsol": -76.5, "LDA": -159.1, "one-shot HSE06": -39.1}, {"member": "ZrO2", "r²SCAN+rVV10": -56.7, "r²SCAN": -69.5, "PBEsol": -75.4, "LDA": -156.6, "one-shot HSE06": -40.6}, {"member": "Hf0.5Zr0.5O2", "r²SCAN+rVV10": -55.0, "r²SCAN": -69.0, "PBEsol": -76.0, "LDA": -157.8, "one-shot HSE06": -40.1}], "agreement": {"margin": 3.0, "all methods": {"on_each_member's_sign": {"agree": 3, "disagree": 0}, "on_each_pair's_order": {"agree": 0, "disagree": 0, "too_close_to_tell": 3}}, "r²SCAN against r²SCAN+rVV10": {"on_each_member's_sign": {"agree": 3, "disagree": 0}, "on_each_pair's_order": {"agree": 0, "disagree": 0, "too_close_to_tell": 3}, "mean_difference": -13.9, "mean_absolute_difference_as_percent_of_the_mean_size": 25.3, "mean_absolute_difference_in_changes_between_members_as_percent_of_their_mean_size": null}, "PBEsol against r²SCAN+rVV10": {"on_each_member's_sign": {"agree": 3, "disagree": 0}, "on_each_pair's_order": {"agree": 0, "disagree": 0, "too_close_to_tell": 3}, "mean_difference": -21.0, "mean_absolute_difference_as_percent_of_the_mean_size": 38.2, "mean_absolute_difference_in_changes_between_members_as_percent_of_their_mean_size": null}, "LDA against r²SCAN+rVV10": {"on_each_member's_sign": {"agree": 3, "disagree": 0}, "on_each_pair's_order": {"agree": 0, "disagree": 0, "too_close_to_tell": 3}, "mean_difference": -103.0, "mean_absolute_difference_as_percent_of_the_mean_size": 187.1, "mean_absolute_difference_in_changes_between_members_as_percent_of_their_mean_size": null}, "one-shot HSE06 against r²SCAN+rVV10": {"on_each_member's_sign": {"agree": 3, "disagree": 0}, "on_each_pair's_order": {"agree": 0, "disagree": 0, "too_close_to_tell": 3}, "mean_difference": 15.0, "mean_absolute_difference_as_percent_of_the_mean_size": 27.3, "mean_absolute_difference_in_changes_between_members_as_percent_of_their_mean_size": null}}}, {"quantity": "the film's gap, in eV", "methods_and_checks": ["Single points, in VASP unless another code is named, on r²SCAN+rVV10 structures that the learned potential PET-MAD searched, at 0 K with static nuclei. One-shot HSE06 is HSE06's energy and levels on r²SCAN+rVV10's orbitals, without self-consistency. The crystals' ionisation energies in HSE06, one-shot or self-consistent, against 9 from photoemission on oxides and GaN: 7% off on average (our mark is 10%), and 3 are too large in size; the changes between them are 71% off (mark 50%), and 24 of 27 go the right way. This missed our marks. A search with twice the effort, from another seed, found a lower form, by over 0.02 J/m², in 3 of 34 films with an ending or moved ions that keep their phase. The largest gain was 0.09 J/m², or 8% of their mean surface energy. The records give the forms so found, but a film with no such start may have missed as much. With hydrogen on the faces, the levels depend on which of several nearly tied arrangements is lowest. In 33 of our first 94 watered films with several forms, those within 0.1 eV of each other differed by over 0.5 eV in the vacuum's step, and by up to 1.9 eV, or 30% of an ionisation energy. One-shot gaps are wider than self-consistent ones by 10% in TiO2, 32% in CeO2, and within 5% of them in our other compounds that had both."], "members": [{"member": "HfO2", "r²SCAN+rVV10": 4.72, "one-shot HSE06": 5.88}, {"member": "ZrO2", "r²SCAN+rVV10": 4.39, "one-shot HSE06": 5.58}, {"member": "Hf0.5Zr0.5O2", "r²SCAN+rVV10": 4.43, "one-shot HSE06": 5.63}], "agreement": {"margin": 0.05, "one-shot HSE06 against r²SCAN+rVV10": {"on_each_member's_sign": {"agree": 3, "disagree": 0}, "on_each_pair's_order": {"agree": 2, "disagree": 0, "too_close_to_tell": 1}, "mean_difference": 1.18, "mean_absolute_difference_as_percent_of_the_mean_size": 26.2, "mean_absolute_difference_in_changes_between_members_as_percent_of_their_mean_size": 12.1}}}, {"quantity": "the crystal's ionisation energy through the film's faces, as their mean, in eV", "methods_and_checks": ["Single points, in VASP unless another code is named, on r²SCAN+rVV10 structures that the learned potential PET-MAD searched, at 0 K with static nuclei. One-shot HSE06 is HSE06's energy and levels on r²SCAN+rVV10's orbitals, without self-consistency. The crystals' ionisation energies in HSE06, one-shot or self-consistent, against 9 from photoemission on oxides and GaN: 7% off on average (our mark is 10%), and 3 are too large in size; the changes between them are 71% off (mark 50%), and 24 of 27 go the right way. This missed our marks. A search with twice the effort, from another seed, found a lower form, by over 0.02 J/m², in 3 of 34 films with an ending or moved ions that keep their phase. The largest gain was 0.09 J/m², or 8% of their mean surface energy. The records give the forms so found, but a film with no such start may have missed as much. With hydrogen on the faces, the levels depend on which of several nearly tied arrangements is lowest. In 33 of our first 94 watered films with several forms, those within 0.1 eV of each other differed by over 0.5 eV in the vacuum's step, and by up to 1.9 eV, or 30% of an ionisation energy. One-shot gaps are wider than self-consistent ones by 10% in TiO2, 32% in CeO2, and within 5% of them in our other compounds that had both."], "members": [{"member": "HfO2", "r²SCAN+rVV10": 5.89, "one-shot HSE06": 6.63}, {"member": "ZrO2", "r²SCAN+rVV10": 5.98, "one-shot HSE06": 6.71}, {"member": "Hf0.5Zr0.5O2", "r²SCAN+rVV10": 5.94, "one-shot HSE06": 6.67}], "agreement": {"margin": 0.05, "one-shot HSE06 against r²SCAN+rVV10": {"on_each_member's_sign": {"agree": 3, "disagree": 0}, "on_each_pair's_order": {"agree": 1, "disagree": 0, "too_close_to_tell": 2}, "mean_difference": 0.733, "mean_absolute_difference_as_percent_of_the_mean_size": 12.4, "mean_absolute_difference_in_changes_between_members_as_percent_of_their_mean_size": 11.1}}}, {"quantity": "the energy of the change from the bare film, against free H2O at 0 K, in eV for each (H2O taken up)", "methods_and_checks": ["Single points, in VASP unless another code is named, on r²SCAN+rVV10 structures that the learned potential PET-MAD searched, at 0 K with static nuclei. One-shot HSE06 is HSE06's energy and levels on r²SCAN+rVV10's orbitals, without self-consistency. r²SCAN+rVV10's adsorption energies of water, with no vibrations, against 10 heats measured on oxides' powders: 39% off on average (our mark is 25%), and 10 are too large in size; the changes between them are 59% off (mark 50%), and 26 of 33 go the right way. This missed our marks. r²SCAN+rVV10's adsorption energies of water and ammonia, with no vibrations, against 6 from thermal desorption off single faces of TiO2 and MgO: 24% off on average (our mark is 25%), and 5 are too large in size; the changes between them are 40% off (mark 50%), and 6 of 6 go the right way. This met our marks. r²SCAN+rVV10's surface energies with water, against 7 measured on powders: 62% off on average (our mark is 25%), and 0 are too large in size; the changes between them are 92% off (mark 50%), and 13 of 17 go the right way. This missed our marks. A search with twice the effort, from another seed, found a lower form, by over 0.02 J/m², in 3 of 34 films with an ending or moved ions that keep their phase. The largest gain was 0.09 J/m², or 8% of their mean surface energy. The records give the forms so found, but a film with no such start may have missed as much."], "members": [{"member": "HfO2", "r²SCAN+rVV10": -1.68, "r²SCAN": -1.54, "PBEsol": -1.471, "LDA": -1.845, "one-shot HSE06": -1.356}, {"member": "ZrO2", "r²SCAN+rVV10": -1.573, "r²SCAN": -1.439, "PBEsol": -1.377, "LDA": -1.751, "one-shot HSE06": -1.281}, {"member": "Hf0.5Zr0.5O2", "r²SCAN+rVV10": -1.623, "r²SCAN": -1.487, "PBEsol": -1.422, "LDA": -1.795, "one-shot HSE06": -1.317}], "agreement": {"margin": 0.03, "all methods": {"on_each_member's_sign": {"agree": 3, "disagree": 0}, "on_each_pair's_order": {"agree": 3, "disagree": 0}}, "r²SCAN against r²SCAN+rVV10": {"on_each_member's_sign": {"agree": 3, "disagree": 0}, "on_each_pair's_order": {"agree": 3, "disagree": 0}, "mean_difference": 0.137, "mean_absolute_difference_as_percent_of_the_mean_size": 8.4, "mean_absolute_difference_in_changes_between_members_as_percent_of_their_mean_size": 5.6}, "PBEsol against r²SCAN+rVV10": {"on_each_member's_sign": {"agree": 3, "disagree": 0}, "on_each_pair's_order": {"agree": 3, "disagree": 0}, "mean_difference": 0.202, "mean_absolute_difference_as_percent_of_the_mean_size": 12.4, "mean_absolute_difference_in_changes_between_members_as_percent_of_their_mean_size": 12.1}, "LDA against r²SCAN+rVV10": {"on_each_member's_sign": {"agree": 3, "disagree": 0}, "on_each_pair's_order": {"agree": 3, "disagree": 0}, "mean_difference": -0.172, "mean_absolute_difference_as_percent_of_the_mean_size": 10.6, "mean_absolute_difference_in_changes_between_members_as_percent_of_their_mean_size": 12.1}, "one-shot HSE06 against r²SCAN+rVV10": {"on_each_member's_sign": {"agree": 3, "disagree": 0}, "on_each_pair's_order": {"agree": 3, "disagree": 0}, "mean_difference": 0.307, "mean_absolute_difference_as_percent_of_the_mean_size": 18.9, "mean_absolute_difference_in_changes_between_members_as_percent_of_their_mean_size": 29.9}}}, {"quantity": "the mean surface stress, in N/m", "methods_and_checks": ["Single points, in VASP unless another code is named, on r²SCAN+rVV10 structures that the learned potential PET-MAD searched, at 0 K with static nuclei. One-shot HSE06 is HSE06's energy and levels on r²SCAN+rVV10's orbitals, without self-consistency. It hasn't been checked against measurements. A search with twice the effort, from another seed, found a lower form, by over 0.02 J/m², in 3 of 34 films with an ending or moved ions that keep their phase. The largest gain was 0.09 J/m², or 8% of their mean surface energy. The records give the forms so found, but a film with no such start may have missed as much."], "members": [{"member": "HfO2", "r²SCAN+rVV10": 0.04}, {"member": "ZrO2", "r²SCAN+rVV10": 0.1}, {"member": "Hf0.5Zr0.5O2", "r²SCAN+rVV10": 0.07}]}]}